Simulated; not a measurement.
{"formula": "AgPdGaO4", "space_group": "Imma", "property": "surface energy and band edges", "of": {"face": "(0 0 1)", "terminations": ["Ag, with 2 O at 0.79 Å beneath it as cut", "2 O, with 2 Pd at 0.16 Å beneath it as cut"]}, "method": {"name": "r²SCAN on a slab", "program": "dft"}, "notes": ["The cut breaks 5.2 Ag–O (2.22 Å), 5.2 Ga–O (2.03 Å) and 5.2 Pd–O (2.04 Å) bonds per nm², for the two new faces together.", "The slab's two sides differ, so its energy and stress are their means, and any pair of numbers is in the order of the terminations.", "The slab is bare and stoichiometric. A learned potential (PET-OMat) chose its cut.", "The remaining notes are on the crystal's structure and ground state.", "r²SCAN puts Cu's and Ag's filled d levels too high, so such a compound's gap is typically 0.8 to 1.5 eV too narrow, and can close."], "caution": "Some of these results are doubtful; see the notes after them.", "values": {"mean_surface_energy_J_per_m2": null, "ionisation_energy_eV": null, "electron_affinity_eV": null}, "structure": {"cell": {"a": 6.026, "b": 6.33, "c": 8.724}, "sites": [["Ag", "4e", 0, 0.25, 0.6406], ["Pd", "4a", 0, 0, 0], ["Ga", "4c", 0.25, 0.25, 0.25], ["O", "8h", 0, 0.0462, 0.2313], ["O", "8i", 0.2132, 0.25, 0.0183]], "relaxed_in": "r²SCAN", "starting_structure": "a calculated one from the Alexandria database", "slab": {"atoms": 70, "thickness_A": 21.8, "surface_cell": {"a": 6.03, "b": 6.33, "gamma": 90.0}}}, "ground_state": {"method": "r²SCAN", "program": "dft", "energy_above_hull_meV_per_atom": 46, "magnetic_order": "none"}, "notes_on_the_results": {"notes": ["As cut, the slab has an electric field inside, from a polar cut or from charge that passes between its sides, and it wasn't relaxed. Another termination of this face needn't have one. Such a field tilts a slab's levels, and makes its energy depend on its thickness. So its figures are unreliable, and none is given as a value."], "on_the_method": {"known_error": "None applies, since it gives no value."}}, "run_times": {"this_property": ["The learned potential PET-OMat, first guess at the structure, which DFT may not use (14 atoms): 11 s on 4 vCPUs (Intel Xeon).", "The learned potential PET-OMat, screening and relaxations of candidate slabs, 3 runs (at most 128 atoms): from 2.4 min (1 face) to 11 min (12 faces) on 16 vCPUs, summing to 17 min.", "r²SCAN single point, 24 runs: from 14 s (28 atoms, 128 k-points) to 7.6 min (140 atoms, 49 k-points, cell with vacuum) on 16 vCPUs, summing to 46 min.", "r²SCAN single point, 3 runs (14 atoms): from 15 s (175 k-points) to 49 s (200 k-points) on 4 vCPUs, summing to 83 s.", "r²SCAN relaxation in a fixed cell, 8 runs (cell with vacuum): from 71 s (84 atoms, 9 k-points, 6 steps) to 7.6 min (140 atoms, 25 k-points, 5 steps) on 16 vCPUs (AMD EPYC), summing to 22 min.", "HSE06 single point with band energies (14 atoms, 108 k-points, bands at 6 k-points): 28 s on 16 vCPUs (AMD EPYC).", "r²SCAN single point with band energies, 2 runs (14 atoms, bands at 1 k-point): 17 s (108 k-points) and 18 s (5×5×5 k-mesh) on 4 vCPUs (Intel Xeon).", "r²SCAN single point with band energies, 2 runs (140 atoms, cell with vacuum): 5.8 min (16 k-points, bands at 16 k-points) and 5.8 min (54 k-points, bands at 14 k-points) on 16 vCPUs (AMD EPYC).", "HSE06 single point, 3 runs (84 atoms, cell with vacuum): from 2.6 min (4 k-points) to 11 min (8 k-points) on 16 vCPUs (AMD EPYC), summing to 24 min.", "Together these used 32 vCPU-hours.", "These runs were for 6 cuts of its faces together."]}}